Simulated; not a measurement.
{"formula": "Pt2ZrAl", "space_group": "P6_3/mmc", "property": "surface energy and work function", "of": {"face": "(1 0 -1 0)", "termination": "half a plane of Al, with Pt2Zr at 1.23 Å beneath it as cut"}, "method": {"name": "r²SCAN on a slab", "program": "dft", "known_error": "In our r²SCAN tests, work functions were 0.2 eV too low on average and up to 0.7 (37 faces of 16 crystals), and five elements' mean surface energies within 21% of measurement; compounds' are untested."}, "notes": ["The surface stress is rough: in our test on one face of a metal, it went from 0.8 to 1.9 N/m with the mesh and the thickness.", "The cut leaves half of one plane on each side, and a face that ends in a whole plane can have very different values.", "The cut breaks 16.2 Pt–Al (2.58 Å), 16.2 Zr–Al (3.29 Å), 10.8 Pt–Zr (2.84 Å) and 5.4 Pt–Pt (2.89 Å) bonds per nm², for the two new faces together.", "The slab is bare and stoichiometric. A learned potential (PET-OMat) chose its cut and starting positions, from which r²SCAN relaxed it. A reconstruction may have been missed, and no other thickness was tried.", "The values leave out spin–orbit coupling."], "values": {"surface_energy_J_per_m2": 2.09, "work_function_eV": 4.01, "tensile_surface_stress_averaged_over_directions_N_per_m": 0.7, "outer_atoms_move_out_from_slab_middle_A": {"Al": -0.13}}, "structure": {"cell": {"a": 4.272, "c": 8.684}, "sites": [["Zr", "2c", "1/3", "2/3", 0.25], ["Pt", "4f", "1/3", "2/3", 0.587], ["Al", "2a", 0, 0, 0]], "relaxed_in": "r²SCAN", "starting_structure": "a guess, made by putting other elements into a known structure and scaling its cell", "slab": {"atoms": 24, "thickness_A": 11.1, "surface_cell": {"a": 4.27, "b": 8.68, "gamma": 90.0}}}, "ground_state": {"method": "r²SCAN", "program": "dft", "energy_above_hull_meV_per_atom": 0, "magnetic_order": "none"}, "notes_on_the_results": {"notes": ["Another cut of this face gives 2.07 J/m², as the mean of its two sides."]}, "run_times": {"this_property": ["The learned potential PET-OMat, first guess at the structure, which DFT may not use (8 atoms): 7 s on 4 vCPUs (AMD EPYC).", "The learned potential PET-OMat, screening and relaxations of candidate slabs, 4 runs (at most 112 atoms): from 25 s (1 face) to 3.1 min (13 faces) on 16 vCPUs, summing to 5.4 min.", "r²SCAN relaxation in a fixed cell, 5 runs (cell with vacuum): from 30 s (24 atoms, 45 k-points, 6 steps) to 2.9 min (64 atoms, 18 k-points, 5 steps) on 16 vCPUs, summing to 7.8 min.", "r²SCAN single point, 6 runs: from 12 s (16 atoms, 169 k-points, cell with vacuum) to 2.4 min (32 atoms, 78 k-points, cell with vacuum) on 16 vCPUs, summing to 7.0 min.", "r²SCAN single point, 3 runs (8 atoms): from 24 s (1,352 k-points) to 2.5 min (1,560 k-points) on 4 vCPUs (Intel Xeon), summing to 4.3 min.", "Together these used 5.7 vCPU-hours.", "These runs were for 5 cuts of its faces together."]}}